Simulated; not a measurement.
{"formula": "Zn2Si2As3P", "space_group": "C2", "property": "refractive index and optical absorption", "method": {"name": "r²SCAN by independent particles, moved to HSE06's gap, without excitons, local fields, phonons or spin–orbit coupling", "program": "dft", "known_error": "In our tests on 54 crystals with direct gaps over 1.2 eV, it missed the refractive index measured below the gap by 3% on average, while Abbe numbers were about a quarter too high, and absorption near the edge was often only half the measured."}, "notes": ["The onsets share the error of HSE06's gap. In our tests on 150 semiconductors to which it gave 1 to 4 eV, HSE06 missed the measured gap by 0.3 eV on average, and was up to about 1 eV too narrow in ionic ones.", "The remaining notes are on the crystal's structure and ground state.", "The gap in r²SCAN is typically 20 to 30% too narrow, by our tests."], "caution": "Some of these results are doubtful; see the notes after them.", "structure": {"cell": {"a": 12.109, "b": 5.558, "c": 5.537, "beta": 116.83}, "sites": [["Zn", "4c", 0.1212, 0, 0.8622], ["Si", "4c", 0.1232, 0.514, 0.3786], ["As", "2a", 0, 0.2727, 0], ["As", "4c", 0.2499, 0.7599, 0.2612], ["P", "2b", 0, 0.7401, 0.5]], "relaxed_in": "r²SCAN", "starting_structure": "a calculated one from the Materials Project"}, "values": {"refractive_index_at_long_wavelengths": 3.17, "electronic_permittivity": 10.0, "refractive_index_at_589_nm": 3.6, "refractive_index_at_589_nm_by_polarisation": {"along b": 3.57, "at 7° from c": 3.58, "nearly perpendicular to the bc plane": 3.63}, "birefringence_at_long_wavelengths": 0.02, "birefringence_at_589_nm": 0.062, "abbe_number": null, "onset_of_direct_absorption_at_1_per_μm_eV": 2.53, "onset_above_band_gap_eV": 0.75, "onset_of_direct_absorption_at_10_per_μm_eV": 2.9, "direct_absorption_at_589_nm_per_μm": 0.023, "efficiency_of_an_ideal_solar_cell_0.5_μm_thick_by_direct_absorption_percent": 8.7}, "ground_state": {"method": "r²SCAN", "program": "dft", "energy_above_hull_meV_per_atom": 4, "magnetic_order": "none"}, "notes_on_the_results": {"notes": ["Every transition is moved up by 0.36 eV, which makes the least direct gap 1.79 eV, as in HSE06. That is also its band gap.", "The transition across r²SCAN's least direct gap, at Γ, is weak: its Kane energy 2|p|²/m is 0.02 eV, as a mean over polarisations. The first transition at that point whose mean Kane energy is 1 eV or more lies 0.59 eV higher.", "Direct absorption that is under 1 per μm, but can still matter in a thick piece, begins at the least direct gap of 1.79 eV.", "Some polarisation reaches 1 per μm at 2.42 eV, and at 2.57 eV all of them do, a spread of 0.15 eV.", "Up to 9 eV, the mean ε₂, smoothed, has a peak of 20 at 4.5 eV.", "Light of 589 nm lies above the direct gap, so the index there is the real part of a complex one, which we haven't tested and which can change fast with the wavelength. The mean index rises by 0.5144 from 656 to 486 nm, for an Abbe number of 5.1, which doesn't count, since the crystal absorbs at or near those wavelengths.", "Sunlight (AM1.5G) offers 19.9 mA/cm² above the band gap of 1.79 eV, of which a film 500 nm thick on a mirror, with no reflection at its front, absorbs 6.5. With only the radiative loss of a perfect absorber with that gap, a film's efficiency would be 8.7%.", "Spin–orbit coupling, which is left out, narrows the band gap by 0.05 eV, and may move the onsets by as much."]}, "run_times": {"this_property": ["HSE06 single point with band energies (8 atoms, 5×5×5 k-mesh, bands at 3 k-points): 73 s on 16 vCPUs (AMD EPYC).", "r²SCAN single point with independent-particle optics, 2 runs (8 atoms, 96 k-points): 10 s (1 k-point for the optics, 12 empty bands) and 2.4 min (33 empty bands) on 4 vCPUs (AMD EPYC).", "Together these used 30 vCPU-minutes."]}}